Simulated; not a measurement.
{"formula": "CrCoIr2", "space_group": "Pmm2", "property": "relaxed structure and formation energy", "method": {"name": "r²SCAN", "program": "dft", "known_error": "On magnetic metals in our tests, it missed measured formation enthalpies by 0.08 eV per atom and volumes by 2% on average. Its competing phases and elements may have used any of our builds. Put on one zero, their energies agreed within 0.13 meV per atom in nine of ten, but about one magnetic run in fifty ended in another state."}, "notes": ["A learned potential took the relaxation's first steps, and DFT finished it. No distortion of lower symmetry was looked for, except any that an order of spins or orbitals brings, so the crystal may be unstable against one.", "The values with spin–orbit coupling rest on a further run, with no atom moved and the spins started along c. All the others leave it out.", "The hull is built from a list of measured and predicted phases of these elements, in the same method. Most of those were relaxed by a learned potential and then loosely by DFT, which in a few left the potential's cell as it was.", "In our tests the cohesive energies of 22 transition metals missed by 0.4 eV per atom on average, and a compound carries its elements' errors in proportion.", "The states at the Fermi level are averaged over about 0.1 eV.", "A label such as Ir1 counts that element's sites, in the structure's order.", "The formation energy is relative to antiferromagnetic bcc Cr, ferromagnetic fcc Co (lower in r²SCAN than its usual form) and fcc Ir.", "r²SCAN puts the magnetic metals Cr, Fe and Co too low in energy beside many of their compounds, so one that has been made can seem unstable, most of all where that element is among its competing phases. In our tests, the formation energies of CoSb, Co₂P, Zr₂Co, HfCo₂, FeGe, FeSi and Cr₃Si lay about 0.1 to 0.2 eV per atom above measured ones, but those of Pt's alloys with Cr or Fe (CrPt₃, FePt, FePt₃ and Fe₃Pt) lay about as far below.", "r²SCAN can give a metal moments that are too large, or that the real one lacks, and can choose the wrong order."], "caution": "Some of these results are doubtful; see the notes after them.", "structure": {"cell": {"a": 2.739, "b": 4.197, "c": 4.525}, "sites": [["Cr", "1a", 0, 0, 0], ["Co", "1b", 0, 0.5, 0.3382], ["Ir", "1c", 0.5, 0, 0.4853], ["Ir", "1d", 0.5, 0.5, 0.8493]], "relaxed_in": "r²SCAN", "before_relaxation": {"source": "a calculated one from the Open Quantum Materials Database", "space_group": "Pmm2", "cell": {"a": 2.688, "b": 4.166, "c": 4.559}, "sites": [["Cr", "1a", 0, 0, 0], ["Co", "1b", 0, 0.5, 0.3194], ["Ir", "1c", 0.5, 0, 0.468], ["Ir", "1d", 0.5, 0.5, 0.8303]]}}, "values": {"formation_energy_eV_per_atom": -0.074, "energy_above_hull_meV_per_atom": 113, "cohesive_energy_eV_per_atom": 5.69, "band_gap_eV": 0.0, "states_at_fermi_level_per_eV_per_atom": 0.73, "unenhanced_sommerfeld_coefficient_mJ_per_K2_per_mol_of_atoms": 1.73, "density_g_per_cm3": 15.82, "volume_Å3_per_atom": 13.0, "magnetic_order": "ferrimagnetic", "kind_of_order_is_decided_in_this_method": false, "net_moment_μB_per_formula_unit": 0.32, "formation_energy_with_spin_orbit_eV_per_atom": -0.078, "band_gap_with_spin_orbit_eV": 0.0, "states_at_fermi_level_with_spin_orbit_per_eV_per_atom": 0.75, "dimensions_of_bonding": 3, "is_polar": true, "nearest_neighbours_Å": {"Co–Ir": 2.59, "Cr–Ir": 2.59}, "neighbours": {"Cr": "8 Ir (2 at 2.59, 4 at 2.60 and 2 at 2.70 Å), 2 Co at 2.60 Å and 2 Cr at 2.74 Å [anticuboctahedron]", "Co": "8 Ir (4 at 2.59, 2 at 2.60 and 2 at 2.69 Å), 2 Cr at 2.60 Å and 2 Co at 2.74 Å [anticuboctahedron]", "Ir1": "4 Cr (2 at 2.59 and 2 at 2.70 Å), 4 Co at 2.59 Å and 4 Ir (2 at 2.67 and 2 at 2.74 Å) [anticuboctahedron]", "Ir2": "4 Cr at 2.60 Å, 4 Co (2 at 2.60 and 2 at 2.69 Å) and 4 Ir (2 at 2.67 and 2 at 2.74 Å) [anticuboctahedron]"}, "lowest_mixture_of_other_formulas": [{"formula": "CrIr3", "space_group": "Pm-3m", "share_of_atoms": 0.5, "formation_energy_eV_per_atom": -0.249, "structure_is_from": "the Materials Project"}, {"formula": "CrIr", "space_group": "Pmma", "share_of_atoms": 0.25, "formation_energy_eV_per_atom": -0.249, "structure_is_by_analogy": true}, {"formula": "Co", "share_of_atoms": 0.25}], "energy_above_that_mixture_meV_per_atom": 113}, "notes_on_the_results": {"notes": ["Another structure of this formula, one from OQMD in space group Pmmn, lies 61 meV per atom below the crystal. That structure has a formation energy of −0.136 eV per atom and 13.0 Å³ per atom, and is listed with 8 atoms in its primitive cell. On its own mesh of k-points, that structure's gap is zero in r²SCAN.", "The magnetic order is undecided, since the lowest states are too close to rank with confidence."]}, "run_times": {"relaxation_and_ground_state": ["The learned potential PET-OMat, first guess at the structure, which DFT may not use (4 atoms): 8 s on 4 vCPUs (AMD EPYC).", "r²SCAN single point (4 atoms, 200 k-points, spin-polarised): 2.4 min on 4 vCPUs (Intel Xeon).", "r²SCAN relaxation (4 atoms, 672 k-points, spin-polarised, 7 steps): 58 s on 4 vCPUs (Intel Xeon).", "r²SCAN relaxation, 6 runs (spin-polarised): from 25 s (4 atoms, 4,056 k-points, 4 steps) to 2.2 min (8 atoms, 2,048 k-points, 4 steps) on 16 vCPUs, summing to 5.7 min.", "r²SCAN single point, 13 runs (light settings): from 15 s (4 atoms, 840 k-points) to 76 s (8 atoms, 420 k-points, spin-polarised) on 4 vCPUs (Intel Xeon), summing to 7.7 min.", "r²SCAN single point, 5 runs (8 atoms, spin-polarised): from 11 s (448 k-points, light settings) to 42 s (2,048 k-points) on 16 vCPUs, summing to 2.1 min.", "r²SCAN single point with band energies (4 atoms, 4,096 k-points, bands at 624 k-points, spin-polarised): 60 s on 16 vCPUs (Intel Xeon).", "r²SCAN single point with density of states (4 atoms, 2,744 k-points, spin-polarised): 20 s on 16 vCPUs (AMD EPYC).", "r²SCAN+SOC single point with density of states (4 atoms, 2,744 k-points): 64 s on 16 vCPUs (Intel Xeon).", "Together these used 3.4 vCPU-hours."]}}